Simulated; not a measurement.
{"formula": "LaPd8In2", "space_group": "C2/m", "property": "relaxed structure and formation energy", "method": {"name": "r²SCAN", "program": "dft", "known_error": "On alloys and other crystals with few anions or none in our tests, it missed measured formation enthalpies by 0.05 eV per atom and volumes by 1.5% on average. Its competing phases and elements may have used any of our builds. Put on one zero, their energies agreed within 0.13 meV per atom in nine of ten, but about one magnetic run in fifty ended in another state."}, "notes": ["A learned potential took the relaxation's first steps, and DFT finished it. No distortion of lower symmetry was looked for, except any that an order of spins or orbitals brings, so the crystal may be unstable against one.", "The hull is built from a list of measured and predicted phases of these elements, in the same method. Most of those were relaxed by a learned potential and then loosely by DFT, which in a few left the potential's cell as it was.", "In our tests the cohesive energies of 22 transition metals missed by 0.4 eV per atom on average, and a compound carries its elements' errors in proportion.", "The states at the Fermi level are averaged over about 0.1 eV.", "A label such as Pd1 counts that element's sites, in the structure's order.", "The formation energy is relative to double hcp La, fcc Pd (ferromagnetic in r²SCAN, unlike the real metal; the moments lower that metal by about 10 meV per Pd atom) and tetragonal In.", "Our list of phases has no other structure of this formula, so none was compared."], "structure": {"cell": {"a": 14.545, "b": 4.174, "c": 6.552, "beta": 107.79}, "sites": [["La", "2a", 0, 0, 0], ["Pd", "4i", 0.0956, 0, 0.47], ["Pd", "4i", 0.1822, 0, 0.9175], ["Pd", "4i", 0.3527, 0, 0.7881], ["Pd", "4i", 0.4595, 0, 0.2824], ["In", "4i", 0.2807, 0, 0.3406]], "relaxed_in": "r²SCAN", "before_relaxation": {"source": "a calculated one from the Alexandria database", "space_group": "C2/m", "cell": {"a": 14.704, "b": 4.201, "c": 6.609, "beta": 107.78}, "sites": [["La", "2a", 0, 0, 0], ["Pd", "4i", 0.0951, 0, 0.4695], ["Pd", "4i", 0.1819, 0, 0.917], ["Pd", "4i", 0.3536, 0, 0.7897], ["Pd", "4i", 0.4595, 0, 0.2812], ["In", "4i", 0.2804, 0, 0.3402]]}}, "values": {"formation_energy_eV_per_atom": -0.558, "energy_above_hull_meV_per_atom": 77, "cohesive_energy_eV_per_atom": 4.33, "band_gap_eV": 0.0, "states_at_fermi_level_per_eV_per_atom": 0.39, "unenhanced_sommerfeld_coefficient_mJ_per_K2_per_mol_of_atoms": 0.91, "density_g_per_cm3": 10.7, "volume_Å3_per_atom": 17.22, "magnetic_order": "none", "dimensions_of_bonding": 3, "is_polar": false, "nearest_neighbours_Å": {"Pd–In": 2.7, "Pd–Pd": 2.73, "La–Pd": 2.86}, "neighbours": {"La": "12 Pd at 2.86 to 3.01 Å [cuboctahedron]", "Pd1": "3 In (2 at 2.79 and 1 at 3.06 Å), 8 Pd at 2.82 to 2.93 Å and 1 La at 2.97 Å [cuboctahedron]", "Pd2": "3 In (1 at 2.70 and 2 at 2.84 Å), 8 Pd at 2.82 to 2.99 Å and 1 La at 2.86 Å [cuboctahedron]", "Pd3": "3 In at 2.80 Å, 7 Pd at 2.86 to 3.13 Å and 2 La at 3.01 Å [cuboctahedron]", "Pd4": "9 Pd at 2.73 to 3.13 Å, 1 In at 2.74 Å and 2 La at 2.96 Å [cuboctahedron]", "In": "10 Pd at 2.70 to 3.06 Å and 2 In at 3.26 Å [cuboctahedron]"}, "lowest_mixture_of_other_formulas": [{"formula": "Pd3In", "space_group": "I4/mmm", "share_of_atoms": 0.364, "formation_energy_eV_per_atom": -0.503, "structure_is_from": "the Materials Project"}, {"formula": "LaPd3", "space_group": "Pm-3m", "share_of_atoms": 0.364, "formation_energy_eV_per_atom": -0.82, "structure_is_from": "the Materials Project"}, {"formula": "Pd2In", "space_group": "Pnma", "share_of_atoms": 0.273, "formation_energy_eV_per_atom": -0.566, "structure_is_from": "the Materials Project"}], "energy_above_that_mixture_meV_per_atom": 77}, "notes_on_the_results": {"notes": ["No lower state came from starting with parallel spins."]}, "run_times": {"relaxation_and_ground_state": ["The learned potential PET-MAD, first guess at the structure, which DFT may not use (11 atoms): 11 s on 4 vCPUs (Intel Xeon).", "r²SCAN single point, 2 runs (11 atoms): 16 s (200 k-points, light settings) and 25 s (72 k-points, spin-polarised) on 4 vCPUs (Intel Xeon).", "r²SCAN single point, 3 runs (11 atoms): from 8 s (200 k-points, spin-polarised, light settings) to 18 s (512 k-points) on 16 vCPUs, summing to 36 s.", "r²SCAN relaxation (11 atoms, 225 k-points, 6 steps): 20 s on 16 vCPUs (Intel Xeon).", "r²SCAN single point with band energies (11 atoms, 240 k-points, bands at 366 k-points): 12 s on 16 vCPUs (AMD EPYC).", "Together these used 22 vCPU-minutes."]}}